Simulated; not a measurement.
{"formula": "TiVGeC", "space_group": "P-6m2", "property": "Bader charges", "method": {"name": "r²SCAN, with Bader's analysis of the density", "program": "our DFT code", "known_error": "In our tests on over 100 crystals, our DFT code's and VASP's mean charges of an element differed by 0.01 e in the median, and by about 0.3 e at most, in perchlorates, where our DFT code's match a calculation with all the electrons."}, "notes": ["Sites are numbered by element in the order of the structure's list, and are given only where an element's atoms differ by 0.05 e or more.", "A Bader charge is not an oxidation state: in a salt it's usually smaller, and in an alloy it also counts how the atoms share the space.", "Our own script averages the atoms' charges, and gives any maximum of the density on a bond between two like atoms of a non-metal or metalloid to those atoms.", "Electrons between the atoms, as in an electride, count as an atom's unless the density has a maximum there."], "caution": "The crystal's structure or ground state is in some doubt; see the notes after the results.", "values": {"mean_charges_e": {"Ti": 1.51, "V": 1.29, "Ge": -0.91, "C": -1.89}, "charges_of_unlike_sites_e": {"Ge1": -0.8, "Ge2": -1.02}, "mean_basin_volumes_Å3": {"Ti": 9.2, "V": 9.1, "Ge": 19.8, "C": 11.9}}, "structure": {"cell": {"a": 3.038, "c": 12.506}, "sites": [["Ti", "2g", 0, 0, 0.3337], ["V", "2h", "1/3", "2/3", 0.1549], ["Ge", "1a", 0, 0, 0], ["Ge", "1d", "1/3", "2/3", 0.5], ["C", "2i", "2/3", "1/3", 0.2403]], "relaxed_in": "r²SCAN", "starting_structure": "a calculated one from the Open Quantum Materials Database"}, "ground_state": {"method": "r²SCAN", "program": "our DFT code", "energy_above_hull_meV_per_atom": 15, "magnetic_order": "antiferromagnetic"}, "notes_on_the_results": {"notes": ["The remaining notes are on the crystal's structure and ground state.", "DFT often gives a metal weak moments that the real one lacks, so this one's may not be real."]}, "run_times": {"this_property": ["Our DFT code, r²SCAN single point with Bader charges (16 atoms, 512 k-points, spin-polarised): 73 s on 16 vCPUs (Intel Xeon)."]}}